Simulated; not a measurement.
{"material": "amorphous Al₅₈P₂₄Si₁₈ oxide", "family": "silicate glasses and oxynitrides", "design": {"base": "Al", "second": "Si", "second_percent": 18, "third": "P", "third_percent": 24, "fourth": null, "fourth_percent": 0, "nitrogen": 0}, "nominal_atomic_percent": {"Al": 20.49, "O": 64.66, "P": 8.48, "Si": 6.36}, "method": "One cell of this glass, which learned potentials quenched from the melt and DFT then relaxed. One cell's values scatter about the glass's. Springs kept the hot anions from pairing. So fast a quench leaves more disorder than a real glass has, and the composition may really crystallise or unmix. VASP then calculated the cells in r²SCAN+rVV10 at one k-point, without spin. A cell counts as relaxed if no force is over 0.15 eV/Å. A learned potential proposes how the ions follow a strain or a field, and directions in which it slides are pinned. That can leave one cell's modulus a fifth too high. The moduli are Voigt's averages, an upper bound. Neighbours are counted within 1.32 times the cation's usual distance to its three nearest anions, and their means are over the cations. The mean bond length averages each kind of bond's median. The formation energy is from the elements' crystals and molecules, whose runs had their own cutoff and k-meshes, with no correction. The electrons' responses are plain r²SCAN's. The spectrum is of independent electrons on a finer mesh, with the empty bands raised by HSE06's shift. Tauc's line is fitted where α is 30,000 to 200,000 per cm, and no gap is given where it ends well below the cells' lowest transitions. The index is at 633 nm, from ε∞ in a finite field, with that spectrum's dispersion.", "check_against_measurements": {"summary": "Against measurements on dense films and bulk glasses of oxides and oxynitrides, this method's mean error, and its root-mean-square error in a change, were: density 1% low and 5% (45 cases); Young's modulus 18% low and 21% (29 cases); index 1% high and 3% (34 cases); dielectric constant κ 3% low and 37% (76 cases); Tauc gap 13% low and 23% (31 cases, and 1 with no value). Over amorphous materials of all sorts, they were 1% high and 2% for 50 bond lengths, and 1% high and 13% for 53 coordination numbers. No formation energy or thermal conductivity was compared.", "properties": {"density": {"bar": "met", "least_change_taken_as_resolved": "12%"}, "Young's modulus": {"bar": "missed, with an error in a change of 21% (23% among films), against a bar of 11% and 64% for predicting no change", "least_change_taken_as_resolved": "26%"}, "refractive index": {"bar": "missed, with an error in a change of 4.1% among films, against a bar of 3.5% and 19% for predicting no change", "least_change_taken_as_resolved": "7%"}, "dielectric constant κ": {"bar": "missed, with an error in a change of 37% (45% among films), against a bar of 15% and 90% for predicting no change", "least_change_taken_as_resolved": "45%"}, "Tauc gap": {"bar": "missed, with an error in a change of 23%, against a bar of 9% and 39% for predicting no change", "least_change_taken_as_resolved": "26%"}, "mean bond length": {"bar": "missed, with an error in a change of 2.7% among films, against a bar of 2% and 22% for predicting no change", "least_change_taken_as_resolved": "4%"}, "mean coordination number": {"bar": "missed, with an error in a change of 13% (15% among films), against a bar of 10% and 69% for predicting no change", "least_change_taken_as_resolved": "17%"}}}, "atoms_in_the_cell": {"Al": 21, "O": 66, "P": 9, "Si": 6}, "density_g_per_cm3": 2.373, "youngs_modulus_gpa": 68.953, "mean_coordination": 4.167, "mean_bond_length_angstrom": 1.689, "formation_energy_ev_per_atom": -2.941, "static_dielectric_constant": 4.582, "refractive_index": 1.496, "tauc_gap_ev": 6.83, "bulk_modulus_gpa": 42.898, "shear_modulus_gpa": 27.982, "electronic_dielectric_constant": 2.212, "hse06_gap_between_levels_at_gamma_ev": 5.704, "failures": [], "structure_from_the_learned_potential": {"cubic_cell_side_angstrom": 11.305, "positions_angstrom": {"Al": [[9.881, 0.982, 9.818], [0.499, 10.32, 4.204], [1.027, 0.001, 10.385], [7.822, 0.305, 1.005], [7.362, 9.168, 7.973], [4.902, 2.708, 4.295], [0.427, 5.645, 4.838], [10.079, 9.569, 8.631], [4.646, 9.381, 6.452], [9.696, 9.591, 0.52], [7.695, 5.712, 0.907], [2.165, 3.181, 5.752], [3.017, 5.974, 6.763], [10.135, 5.038, 10.632], [2.714, 7.208, 9.177], [8.139, 6.502, 3.931], [2.936, 7.445, 1.786], [0.22, 2.702, 3.53], [5.871, 6.866, 8.223], [8.658, 1.507, 6.973], [9.125, 7.205, 9.454]], "O": [[1.7, 8.635, 1.381], [7.576, 1.739, 1.944], [4.364, 6.08, 5.576], [0.417, 1.168, 4.378], [2.306, 0.121, 9.16], [8.323, 8.214, 3.895], [10.976, 10.929, 9.23], [2.734, 8.972, 9.326], [10.204, 0.989, 6.361], [5.965, 1.305, 4.421], [5.625, 3.944, 5.323], [7.19, 4.045, 1.111], [0.914, 3.945, 4.582], [7.517, 3.632, 3.563], [1.226, 1.918, 6.636], [8.84, 6.019, 2.253], [8.417, 10.124, 1.848], [1.179, 8.694, 4.367], [0.821, 10.76, 5.941], [4.422, 10.596, 10.161], [2.267, 10.949, 0.383], [10.137, 10.159, 3.853], [8.918, 1.751, 8.651], [6.328, 0.174, 0.095], [1.977, 6.56, 5.206], [6.687, 10.359, 9.142], [11.132, 6.369, 3.363], [0.06, 10.3, 0.509], [9.817, 2.995, 3.76], [9.11, 0.114, 11.161], [3.243, 8.592, 5.805], [5.508, 10.372, 5.339], [7.256, 0.543, 6.416], [8.806, 9.982, 7.585], [1.945, 6.437, 10.495], [10.133, 8.179, 1.517], [2.254, 5.838, 1.718], [8.985, 5.15, 4.782], [5.411, 3.006, 2.556], [0.448, 2.495, 1.849], [1.347, 10.739, 2.7], [5.672, 6.746, 9.985], [6.356, 5.633, 7.011], [4.087, 7.737, 0.574], [6.479, 6.845, 1.204], [8.662, 5.986, 10.766], [6.549, 6.148, 4.513], [10.518, 7.947, 8.132], [1.564, 6.768, 7.876], [6.183, 9.054, 11.189], [8.414, 2.954, 5.867], [11.101, 5.867, 0.696], [10.036, 3.443, 11.225], [10.488, 5.782, 9.076], [3.352, 7.802, 3.448], [4.011, 10.452, 7.685], [1.281, 3.988, 11.167], [3.276, 2.483, 4.652], [4.006, 6.695, 8.107], [10.934, 5.915, 6.368], [5.872, 8.477, 7.275], [7.695, 7.505, 8.534], [2.545, 4.359, 6.897], [7.623, 10.799, 4.154], [9.464, 8.801, 10.227], [0.208, 1.568, 10.612]], "P": [[0.343, 0.911, 5.938], [1.408, 10.117, 1.332], [2.454, 7.955, 4.663], [5.944, 10.37, 10.443], [8.742, 3.661, 4.579], [6.887, 3.066, 2.231], [5.732, 5.438, 5.618], [3.334, 10.34, 9.02], [6.582, 0.12, 5.117]], "Si": [[8.677, 9.715, 3.478], [11.268, 6.546, 7.776], [5.564, 7.5, 0.07], [0.192, 2.847, 0.332], [1.473, 5.518, 0.384], [10.367, 6.705, 2.017]]}}, "structure_relaxed_by_dft": {"cubic_cell_side_angstrom": 11.314, "positions_angstrom": {"Al": [[9.887, 0.966, 9.819], [0.492, 10.35, 4.212], [1.021, 11.303, 10.396], [7.83, 0.309, 1.001], [7.366, 9.157, 7.99], [4.91, 2.709, 4.292], [0.431, 5.648, 4.84], [10.088, 9.566, 8.626], [4.653, 9.392, 6.466], [9.692, 9.597, 0.513], [7.706, 5.719, 0.909], [2.17, 3.189, 5.747], [3.02, 5.983, 6.757], [10.152, 5.051, 10.646], [2.725, 7.2, 9.175], [8.143, 6.514, 3.928], [2.928, 7.457, 1.795], [0.221, 2.695, 3.535], [5.872, 6.867, 8.23], [8.669, 1.538, 6.973], [9.131, 7.205, 9.463]], "O": [[1.679, 8.63, 1.389], [7.574, 1.746, 1.932], [4.36, 6.078, 5.56], [0.415, 1.157, 4.382], [2.306, 0.096, 9.18], [8.328, 8.225, 3.887], [10.982, 10.924, 9.238], [2.753, 8.961, 9.331], [10.216, 1.02, 6.366], [5.967, 1.306, 4.433], [5.632, 3.951, 5.312], [7.199, 4.059, 1.125], [0.917, 3.948, 4.578], [7.536, 3.626, 3.564], [1.231, 1.926, 6.625], [8.853, 6.031, 2.255], [8.422, 10.136, 1.844], [1.18, 8.729, 4.397], [0.802, 10.777, 5.962], [4.43, 10.583, 10.166], [2.257, 10.927, 0.384], [10.143, 10.173, 3.849], [8.94, 1.757, 8.655], [6.334, 0.168, 0.086], [1.97, 6.584, 5.217], [6.688, 10.344, 9.155], [11.152, 6.379, 3.365], [0.046, 10.304, 0.519], [9.836, 3.005, 3.772], [9.112, 0.1, 11.16], [3.259, 8.599, 5.807], [5.532, 10.388, 5.369], [7.287, 0.561, 6.406], [8.807, 9.963, 7.581], [1.958, 6.434, 10.5], [10.137, 8.189, 1.512], [2.268, 5.84, 1.724], [8.996, 5.162, 4.77], [5.426, 3.014, 2.566], [0.437, 2.488, 1.853], [1.341, 10.739, 2.7], [5.649, 6.774, 9.993], [6.347, 5.643, 7.002], [4.091, 7.761, 0.602], [6.485, 6.847, 1.205], [8.682, 6.0, 10.786], [6.558, 6.144, 4.512], [10.527, 7.947, 8.122], [1.57, 6.771, 7.882], [6.185, 9.063, 11.21], [8.43, 2.975, 5.866], [11.119, 5.876, 0.701], [10.045, 3.454, 11.239], [10.502, 5.79, 9.09], [3.33, 7.821, 3.455], [4.012, 10.451, 7.7], [1.278, 3.989, 11.186], [3.281, 2.487, 4.65], [4.01, 6.693, 8.097], [10.956, 5.894, 6.377], [5.873, 8.48, 7.289], [7.691, 7.491, 8.55], [2.534, 4.372, 6.885], [7.621, 10.814, 4.153], [9.474, 8.802, 10.226], [0.199, 1.558, 10.628]], "P": [[0.338, 0.92, 5.945], [1.389, 10.111, 1.337], [2.446, 7.978, 4.677], [5.949, 10.368, 10.455], [8.756, 3.672, 4.576], [6.898, 3.071, 2.235], [5.731, 5.442, 5.61], [3.338, 10.333, 9.034], [6.596, 0.129, 5.124]], "Si": [[8.679, 9.731, 3.474], [11.282, 6.546, 7.781], [5.562, 7.512, 0.081], [0.188, 2.843, 0.332], [1.485, 5.522, 0.386], [10.381, 6.719, 2.019]]}}, "run_times": ["melt and quench on the learned potential PET-MAD-S 1.6 (with VASP's single points, to correct its pressure), 6 runs (96 to 102 atoms): 4,772 to 9,755 s each on 4 vCPUs (AMD EPYC, Intel Xeon).", "r²SCAN+rVV10 relaxation in VASP, 6 runs (96 to 102 atoms): 311 to 478 s each on 16 vCPUs (AMD EPYC, Intel Xeon).", "r²SCAN response to a field in VASP, 4 runs (99 to 102 atoms): 821 to 1,892 s each on 16 vCPUs (AMD EPYC).", "r²SCAN+rVV10 force constants in VASP, 4 runs (99 to 102 atoms): 552 to 767 s each on 16 vCPUs (AMD EPYC).", "r²SCAN+rVV10 elastic constants in VASP, 6 runs (96 to 102 atoms): 549 to 1,217 s each on 16 vCPUs (AMD EPYC, Intel Xeon).", "HSE06 levels in VASP, 4 runs (99 to 102 atoms): 102 to 192 s each on 16 vCPUs (AMD EPYC, Intel Xeon).", "r²SCAN optical spectrum in VASP, 4 runs (99 to 102 atoms): 486 to 675 s each on 16 vCPUs (AMD EPYC).", "r²SCAN response to a field in VASP (again, by damped steps, as the Born charges had missed their sum rule) (102 atoms): 2,333 s on 16 vCPUs (AMD EPYC)."]}